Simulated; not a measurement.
{"formula": "ErBiW2O9", "space_group": "Pnma", "property": "relaxed structure and ground state", "method": {"name": "PBEsol", "program": "VASP 6.6.1", "in_general": "The crystal is relaxed with density functional theory in VASP, a plane-wave PAW code, using PBEsol, a GGA functional, with spin. DFT starts from a learned potential's guess (PET-MAD or PET-OMat) where that lies near the starting structure, and from the starting structure too where the guess goes far. A few collinear magnetic orders are tried wherever a moment survives, and the relaxation keeps the starting symmetry unless such an order lowers it. All this is at 0 K, for perfectly ordered crystals, without zero-point energy, spin–orbit coupling, a Hubbard U or long-range dispersion forces. VASP gives the energies, forces and stresses, and our own optimiser moves the atoms and the cell, with the stress corrected for the finite cutoff.", "caveats": ["Holding 4f in the core can leave false steps in formation energy against La and Lu, which keep it in the valence. We haven't measured them in PBEsol. A frozen 4f shell overstates the lanthanides' contraction. In our r²SCAN tests against measured cells, insulators' volumes were typically 2% too large with Pr or Nd and 1 to 2% too small with Dy to Tm, against 0.5% too large with Y, La or Lu.", "Spin–orbit coupling, which is left out, may narrow this gap. In our tests on 266 insulators with bismuth, pooled over methods from PBE and r²SCAN to hybrids and G₀W₀, it took 0.45 eV off the gap in the median, and up to 1.7.", "Our PAW files hold the 4f electrons of Er in the core, as those of a trivalent ion, so its 4f moments and levels are left out unless a method treats that shell by name."]}, "notes": ["Er is calculated as trivalent, with its 4f electrons held in the core, so their moment and levels are left out.", "Holding 4f in the core can leave false steps in formation energy against La and Lu, which keep it in the valence. We haven't measured them in PBEsol. A frozen 4f shell overstates the lanthanides' contraction. In our r²SCAN tests against measured cells, insulators' volumes were typically 2% too large with Pr or Nd and 1 to 2% too small with Dy to Tm, against 0.5% too large with Y, La or Lu."], "structure": {"cell": {"a": 31.941, "b": 5.624, "c": 3.903}, "sites": [["Er", "4c", 0.1679, 0.25, 0.2406], ["Bi", "4c", 0.0274, 0.25, 0.7715], ["W", "4c", 0.2936, 0.25, 0.297], ["W", "4c", 0.4197, 0.25, 0.7877], ["O", "4c", 0.2385, 0.25, 0.2344], ["O", "4c", 0.2975, 0.25, 0.7562], ["O", "4c", 0.4259, 0.25, 0.2515], ["O", "8d", 0.0295, 0.5196, 0.2437], ["O", "8d", 0.1146, 0.5005, 0.2415], ["O", "8d", 0.1788, 0.0298, 0.7373]], "relaxed_in": "PBEsol", "starting_structure": "a calculated one from the Materials Project", "before_relaxation": {"space_group": "Pnma", "cell": {"a": 32.713, "b": 5.749, "c": 3.916}, "sites": [["Er", "4c", 0.1672, 0.25, 0.2399], ["Bi", "4c", 0.0267, 0.25, 0.7732], ["W", "4c", 0.2934, 0.25, 0.2684], ["W", "4c", 0.42, 0.25, 0.7629], ["O", "4c", 0.2382, 0.25, 0.2359], ["O", "4c", 0.2977, 0.25, 0.7479], ["O", "4c", 0.4267, 0.25, 0.2486], ["O", "8d", 0.0294, 0.5198, 0.2442], ["O", "8d", 0.1143, 0.5002, 0.2429], ["O", "8d", 0.1787, 0.0309, 0.7379]]}}, "values": {"volume_Å3_per_atom": 13.48, "density_g_per_cm3": 8.41, "formation_energy_eV_per_atom": -2.38, "band_gap_eV": 2.64, "least_direct_gap_eV": 2.96, "magnetic_order_without_4f_moments": "none"}, "notes_on_the_results": {"notes": ["Relaxed ErBiW₂O₉: space group Pnma, 52 atoms in the primitive cell, 13.48 Å³ per atom, 8.41 g/cm³", "Neighbours: Er has 7 O at 2.21 to 2.35 Å [2 more O at 3.02 Å]. Bi has 6 O (2 at 2.23, 2 at 2.39 and 2 at 2.56 Å). W1 has 5 O (4 at 1.78 to 1.82 and 1 at 2.11 Å) [WO₅ trigonal bipyramid]. W2 has 6 O (3 at 1.79 to 1.82 and 3 at 2.08 to 2.10 Å) [WO₆ octahedron, uneven bonds, angles 77 to 103°]. O1 and O5 have 1 W at 1.78 to 1.79 Å and 1 Er at 2.21 to 2.25 Å. O2 and O3 have 2 W (1 at 1.80 to 1.82 and 1 at 2.10 to 2.11 Å) (168 to 173° apart). O4 has 1 W at 2.08 Å and 3 Bi (1 at 2.23, 1 at 2.39 and 1 at 2.56 Å). O6 has 1 W at 1.82 Å and 2 Er at 2.33 and 2.35 Å. The shortest Bi–W distance is 3.45 Å, Er–W 3.52 Å, Bi–Bi 3.76 Å, Er–Er 3.90 Å and W–W 3.90 Å.", "Formation energy: −2.380 eV per atom, from hcp Er (space group P6_3/mmc), rhombohedral Bi (space group R-3m), bcc W (space group Im-3m) and O₂ molecules.", "Magnetism: no moments survive from a start with parallel spins. Er's 4f moment is left out, since its 4f electrons are held in the core.", "Band gap (PBEsol): 2.64 eV, indirect, from the zone-boundary point k = (0, 0.5, 0.5) to Γ. The least direct gap is 2.96 eV, at a point near k = (0, 0.23, 0). Spin–orbit coupling, which is left out, may narrow this gap. In our tests on 266 insulators with bismuth, pooled over methods from PBE and r²SCAN to hybrids and G₀W₀, it took 0.45 eV off the gap in the median, and up to 1.7. Here k is in the reciprocal axes of the conventional cell."]}, "run_times": {"this_calculation": ["The learned potential PET-OMat, first guess at the structure, which DFT may not use (52 atoms): 13 s on 4 vCPUs (AMD EPYC).", "VASP, PBEsol single point, 2 runs (52 atoms): 14 min (36 k-points) and 19 min (18 k-points, spin-polarised, light settings) on 32 vCPUs (AMD EPYC).", "The learned potential PET-OMat, finite-difference Hessian to precondition DFT's relaxation (52 atoms): 18 s on 4 vCPUs (AMD EPYC).", "VASP, PBEsol relaxation (52 atoms, 18 k-points, 10 steps): 78 min on 32 vCPUs (AMD EPYC).", "VASP, PBEsol single point with band energies (52 atoms, 20 k-points, bands at 102 k-points): 84 min on 32 vCPUs (AMD EPYC).", "Together these used 104 vCPU-hours."]}}